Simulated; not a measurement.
{"formula": "CuAsP", "space_group": "P2_1/c", "property": "Bader charges", "method": {"name": "r²SCAN, with Bader's analysis of the density", "program": "our DFT code", "known_error": "In our tests on over 100 crystals, our DFT code's and VASP's mean charges of an element differed by 0.01 e in the median, and by about 0.3 e at most, in perchlorates, where our DFT code's match a calculation with all the electrons."}, "notes": ["A Bader charge is not an oxidation state: in a salt it's usually smaller, and in an alloy it also counts how the atoms share the space.", "Our own script averages the atoms' charges, and gives any maximum of the density on a bond between two like atoms of a non-metal or metalloid to those atoms."], "structure": {"cell": {"a": 5.929, "b": 4.973, "c": 7.771, "beta": 111.3}, "sites": [["Cu", "4e", 0.1603, 0.0477, 0.4378], ["As", "4e", 0.2349, 0.7148, 0.7024], ["P", "4e", 0.4106, 0.1173, 0.0777]], "relaxed_in": "r²SCAN", "starting_structure": "a calculated one, made by putting other elements into a structure from the Materials Project or the Crystallography Open Database and relaxing it with the learned potential PET-OMat"}, "values": {"mean_charges_e": {"Cu": 0.25, "As": -0.1, "P": -0.15}, "mean_basin_volumes_Å3": {"Cu": 14.4, "As": 20.7, "P": 18.2}}, "ground_state": {"method": "r²SCAN", "program": "our DFT code", "energy_above_hull_meV_per_atom": 23, "magnetic_order": "none"}, "notes_on_the_results": {"notes": ["The remaining notes are on the crystal's structure and ground state.", "At its size, the gap in r²SCAN is typically 20 to 40% too narrow, by our tests, and can be under half the real one."]}, "run_times": {"this_property": ["Our DFT code, r²SCAN single point with Bader charges (12 atoms, 200 k-points): 45 s on 4 vCPUs (AMD EPYC)."]}}